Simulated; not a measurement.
{"formula": "Sr2BiAs2", "space_group": "P4/mbm", "property": "orbital make-up of the electronic states", "method": {"name": "r²SCAN+rVV10, with Löwdin's projections of the states", "program": "our DFT code", "known_error": "In our tests on 61 crystals, our DFT code and VASP agreed within 0.05 eV on a centre and 1 point on a share nine times in ten, but another choice of orbitals often changes a share by 10 to 60% of itself, and typically moves a centre by 0.1 eV, or by 0.3 for an early metal's d and 0.7 for a metal's p."}, "notes": ["Our DFT code projects the states on free atoms' orbitals, made orthogonal by Löwdin's method, and our own script averages over energy, so counts and shares are approximate.", "A shell's centre is the mean energy of the middle 80% of its filled states, over all its element's atoms, and its marks are the means around their 10% and 90% points. Its count includes its share of the bonds, so a formally empty shell has one too.", "Energies are from the Fermi level, and states are counted down to −17 eV. A shell may have gaps between its marks, so its centre is a mean and needn't be a level. Weight in a distant band can pull a mark far out, and the centre too.", "Densities of states are of both spins, and are converged to about 5%, except beside narrow peaks and in dips. Those at the Fermi level are averaged over about 0.1 eV, so beside a steep edge they take in its tail.", "The rest of the states lies in shells that aren't named, such as most elements' outer s, or in no orbital, as between the atoms. Most metals' empty p shells aren't projected on, so their neighbours' counts and shares take in part of that weight.", "The empty d shell of Sr is projected on for the shares, and not for the counts.", "The d shell of Sr is wide enough to take in part of the neighbours' states, so its weight at the Fermi level can be too high.", "These states are calculated without spin–orbit coupling, which would split Bi 6p."], "values": {"filled_shells": {"Bi 6s": {"electrons_per_atom": 1.9, "centre_eV": -10.58, "lower_mark_eV": -11.6, "upper_mark_eV": -5.8}, "Bi 6p": {"electrons_per_atom": 3.2, "centre_eV": -2.4, "lower_mark_eV": null, "upper_mark_eV": -0.7}, "As 4s": {"electrons_per_atom": 1.8, "centre_eV": -9.58, "lower_mark_eV": -10.9, "upper_mark_eV": -7.5}, "As 4p": {"electrons_per_atom": 4.4, "centre_eV": -1.5, "lower_mark_eV": -3.3, "upper_mark_eV": -0.2}}, "states_at_the_fermi_level_per_eV_per_atom": 0.54, "mean_states_per_eV_per_atom_in_ranges_from_the_fermi_level": {"−1.5 to 0 eV": 0.83, "−0.3 to 0 eV": 1.09, "0 to 0.3 eV": 0.22, "0 to 1.5 eV": 0.22}, "shares_at_the_fermi_level_percent": {"As 4p": 68, "Sr 4d": 17, "Bi 6p": 8, "Bi 6s": 4, "the rest": 3}, "states_at_the_fermi_level_per_eV_per_atom_of_its_element": {"Sr 4d": 0.23, "Bi 6s": 0.11, "Bi 6p": 0.21, "As 4s": 0.006, "As 4p": 0.92}}, "structure": {"cell": {"a": 8.188, "c": 4.235}, "sites": [["Sr", "4g", 0.1475, 0.6475, 0], ["Bi", "2b", 0, 0, 0.5], ["As", "4h", 0.34, 0.84, 0.5]], "relaxed_in": "r²SCAN+rVV10", "starting_structure": "a calculated one from the Alexandria database"}, "ground_state": {"method": "r²SCAN+rVV10", "program": "our DFT code", "energy_above_hull_meV_per_atom": 61, "magnetic_order": "none"}, "notes_on_the_results": {"notes": ["Part of Bi 6p lies far down, among the s bands, which pull its lower mark down to −5.8 eV, so that isn't given as a value.", "Within 1.5 eV of the Fermi level the density of states, per eV and atom and averaged over about 0.1 eV, is highest (1.19) at −0.15 eV. It stays above half of that from −1.93 to −0.03 eV, which reaches beyond those 1.5 eV. Within 1.5 eV of the Fermi level it is lowest (0.12) at +0.45 eV."]}, "run_times": {"this_property": ["Our DFT code, r²SCAN+rVV10 single point with density of states, 2 runs (10 atoms, 225 k-points, 1,024-point k-mesh for the density of states): 21 to 30 s each on 16 vCPUs.", "Of these, the runs added for the analysis of the shells (methods run: r²SCAN+rVV10) used 5.6 vCPU-minutes.", "Of these, the runs added for the analysis of the Fermi level (methods run: r²SCAN+rVV10) used 8.0 vCPU-minutes.", "A calculation may also rest on runs that weren't added for it."]}}